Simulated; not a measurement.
{"material": "Ni(001) on In₂O₃(11−20) (corundum structure)", "family": "metal films on oxides and halides", "design": {"metal": "Ni(001)", "substrate": "rh-In2O3(11-20)"}, "interface": "Ni(001) on In₂O₃(11−20) (corundum structure)", "metal_structure": "fcc", "model": "A clean film on a clean face, at 0 K. It is strained to a common cell with at least six of its atoms to a layer, and never to a smaller one or a multiple of that, even where the two lattices match, so it usually meets the face at many different sites. The work of adhesion is the work to part them, or twice the metal's surface energy if that is less. The contact angle follows from it by the Young–Dupré equation.", "method": "r²SCAN+rVV10 with PAW at 450 eV, in the DFT code. The learned potential PET-MAD searched for the face's reconstruction and the film's placing, and DFT relaxed the lowest that it found, with the ceramic's lower half held and the film's outer layers rigid. There is no dipole correction. Each material's crystal and surface energy, and an insulator's band edges, were calculated once beforehand, and aren't among this design's timed runs.", "check_against_measurements": {"summary": "The work of adhesion was compared with published wetting, mostly read at second hand (Harding 1970, Ogino 1973, Li 1992, Gladkikh 2015, and others). Nearly all is of liquid drops, whose works were divided by 0.78, the median ratio of the liquids' measured tensions to the calculated surface energies. On 46 pairs, changes were 0.73 J/m² off, against 0.84 for predicting none, but changes of substrate alone were no better than predicting none, and Fe, Co and Ni on silica came out about 1 J/m² too low. So the least change is supported only for a change of metal. A single contact angle, fitted to all pairs, does better, at 0.60. Pairs that reacted in the laboratory were left out, though some are allowed here, such as Ti on MgO. The angle was not scored, and the height and the barrier are unchecked. Three pairs that were found later, on Y₂O₃ and BaTiO₃, were missed by 0.4 to 0.6 J/m², and leave those figures nearly as they are. Only 16 of the listed crystals were compared, so the rest are unchecked, as are films of Sb, Bi and compounds.", "properties": {"work of adhesion": {"bar": "missed, with an error in a change of 0.73 J/m² where at most 0.45 was allowed, and 73% of signs right where 80% were needed", "least_change_taken_as_resolved": "0.8 J/m²"}}, "failed": {"a work of adhesion's change between two substrates": "an error in a change of 0.68 J/m², against a bar of 0.45 and 0.60 for predicting no change"}}, "warnings": ["A barrier below about 1 eV may be no barrier at all, since r²SCAN's Fermi level stops near its own conduction edge, which lies up to 0.8 eV below HSE06's.", "The pair was screened for reactions by a potential with no spin, which can miss this metal's."], "caution": "Some of these results are doubtful; see the notes after them.", "work_of_adhesion_J_per_m2": 2.3, "work_to_part_J_per_m2": 2.3, "work_to_part_before_sides_relax_J_per_m2": 3.5, "work_to_part_by_PET_MAD_J_per_m2": 1.79, "given_back_as_sides_relax_J_per_m2": {"film": 0.12, "ceramic": 1.08}, "contact_angle_degrees": 102, "metal_surface_energy_J_per_m2": 2.91, "ceramic_surface_energy_mean_of_both_faces_J_per_m2": 1.7, "first_layer_above_highest_ceramic_atom_angstrom": 1.29, "first_layer_to_nearest_ceramic_atom": {"Ni–O": {"least_angstrom": 1.9, "mean_angstrom": 2.16, "film_atoms": 16, "film_atoms_near_the_least": 13, "near_means_within_angstrom": 0.35}, "Ni–In": {"least_angstrom": 2.54, "mean_angstrom": 2.8, "film_atoms": 16, "film_atoms_near_the_least": 10, "near_means_within_angstrom": 0.35}}, "in_the_top_angstrom_of_a_cell_of_the_bare_face": "3 O and 4 In", "area_angstrom2": 92.0, "film_principal_strains": [0.0199, -0.0622], "angle_as_laid_between_film_shortest_in_plane_bond_and_face_shortest_repeat_degrees": 38.0, "k_mesh": [3, 3, 1], "electron_barrier_with_HSE06_edges_eV": -0.55, "ceramic_HSE06_gap_on_its_mesh_eV": 2.8, "barrier_range_over_the_middle_atoms_eV": 0.82, "barrier_definition": "The bulk's HSE06 conduction edge, lined up on the electrostatic potential at the slab's middle atoms, less the slab's r²SCAN+rVV10 Fermi level. The range is the span of those atoms' line-ups. That span is between single sites of a thin, relaxed slab, and isn't the mean's error. In 173 test designs the innermost atoms alone moved the mean by at most about 0.25 eV.", "bulk_HSE06_and_r2SCAN_edges_seconds_on_16_CPUs": 55, "structure_relaxed_by_PET_MAD": {"cell_angstrom": [[-7.578, 5.765, 0.0], [-8.373, -5.765, 0.0], [0.0, 0.0, 25.218]], "elements": ["O", "O", "O", "O", "O", "O", "In", "In", "In", "In", "In", "In", "In", "In", "O", "O", "O", "O", "O", "O", "O", "O", "O", "O", "O", "O", "In", "In", "In", "In", "In", "In", "In", "In", "O", "O", "O", "O", "O", "O", "O", "O", "O", "O", "O", "O", "In", "In", "In", "In", "In", "In", "In", "In", "O", "O", "O", "O", "O", "O", "Ni", "Ni", "Ni", "Ni", "Ni", "Ni", "Ni", "Ni", "Ni", "Ni", "Ni", "Ni", "Ni", "Ni", "Ni", "Ni", "Ni", "Ni", "Ni", "Ni", "Ni", "Ni", "Ni", "Ni", "Ni", "Ni", "Ni", "Ni", "Ni", "Ni", "Ni", "Ni", "Ni", "Ni", "Ni", "Ni", "Ni", "Ni", "Ni", "Ni", "Ni", "Ni", "Ni", "Ni", "Ni", "Ni", "Ni", "Ni", "Ni", "Ni", "Ni", "Ni", "Ni", "Ni", "Ni", "Ni", "Ni", "Ni", "Ni", "Ni", "Ni", "Ni", "Ni", "Ni"], "positions_angstrom": [[-3.057, -0.058, 5.5], [-11.032, -0.058, 5.5], [-4.689, 2.638, 5.596], [-5.086, -3.127, 5.596], [-7.332, 3.884, 5.654], [-7.729, -1.881, 5.654], [-2.963, 1.767, 6.477], [-10.938, 1.767, 6.477], [-9.262, -0.846, 6.415], [-1.286, -0.846, 6.415], [-12.759, -1.184, 6.22], [-4.784, -1.184, 6.22], [-6.691, 2.103, 6.447], [-7.089, -3.662, 6.447], [-11.034, -2.055, 7.247], [-3.059, -2.055, 7.247], [-9.149, -4.437, 6.888], [-8.752, 1.328, 6.888], [-5.852, 0.238, 7.271], [-13.828, 0.238, 7.271], [-5.773, 2.942, 8.182], [-6.17, -2.822, 8.182], [-8.871, -0.872, 8.562], [-8.474, 4.892, 8.562], [-3.111, 0.86, 8.458], [-11.086, 0.86, 8.458], [-6.526, 4.527, 9.194], [-6.923, -1.238, 9.194], [-5.04, 1.238, 9.194], [-13.016, 1.238, 9.194], [-9.425, -4.527, 9.194], [-9.028, 1.238, 9.194], [-10.911, -1.238, 9.194], [-2.935, -1.238, 9.194], [-7.094, 0.832, 10.01], [-7.504, -4.913, 10.07], [-12.853, -0.808, 9.916], [-4.867, -0.828, 10.036], [-10.142, -2.905, 10.428], [-9.747, 2.861, 10.392], [-2.04, -0.031, 10.902], [-10.036, -0.021, 10.868], [-4.691, 2.176, 11.027], [-12.657, 2.084, 11.167], [-6.906, 3.692, 11.169], [-7.285, -1.98, 11.195], [-2.852, 1.616, 11.903], [-10.769, 1.578, 11.971], [-9.057, -1.3, 12.189], [-8.764, 4.176, 12.026], [-13.253, -1.606, 11.791], [-5.211, -1.545, 12.034], [-6.649, 1.59, 11.938], [-14.683, 1.737, 11.982], [-11.59, -2.155, 12.933], [-10.801, 3.556, 12.951], [-9.418, -4.133, 13.228], [-8.609, 1.854, 12.812], [-4.554, 0.392, 12.941], [-13.873, -0.05, 13.003], [-12.741, 0.501, 14.401], [-14.644, 1.913, 14.558], [-16.405, 0.166, 14.336], [-17.984, -1.639, 14.44], [-19.619, -3.438, 14.427], [-16.552, 3.207, 14.364], [-18.319, 1.52, 14.596], [-19.876, -0.288, 14.536], [-21.549, -2.074, 14.527], [-18.437, 4.754, 14.292], [-20.181, 3.026, 14.448], [-21.719, 1.163, 14.268], [-23.383, -0.656, 14.373], [-14.516, -1.258, 14.365], [-23.643, 2.662, 14.323], [-25.268, 0.816, 14.266], [-11.054, 0.635, 16.109], [-12.948, 2.063, 16.243], [-14.601, 0.27, 16.23], [-16.232, -1.497, 16.127], [-17.827, -3.328, 16.184], [-14.883, 3.544, 16.232], [-16.483, 1.719, 16.25], [-18.12, -0.093, 16.262], [-19.743, -1.874, 16.248], [-16.755, 4.976, 16.108], [-18.372, 3.213, 16.225], [-20.025, 1.397, 16.228], [-21.654, -0.408, 16.211], [-20.277, 4.629, 16.203], [-21.922, 2.826, 16.105], [-23.515, 1.016, 16.138], [-12.841, 0.468, 17.984], [-14.735, 1.909, 17.984], [-16.355, 0.107, 17.984], [-17.974, -1.694, 17.984], [-19.594, -3.496, 17.984], [-16.63, 3.35, 17.984], [-18.249, 1.548, 17.984], [-19.869, -0.253, 17.984], [-21.488, -2.054, 17.984], [-18.524, 4.791, 17.984], [-20.144, 2.99, 17.984], [-21.763, 1.188, 17.984], [-23.383, -0.613, 17.984], [-14.46, -1.334, 17.984], [-23.658, 2.629, 17.984], [-25.278, 0.828, 17.984], [-11.084, 0.648, 19.718], [-12.978, 2.089, 19.718], [-14.598, 0.287, 19.718], [-16.217, -1.514, 19.718], [-17.837, -3.316, 19.718], [-14.873, 3.53, 19.718], [-16.492, 1.728, 19.718], [-18.112, -0.073, 19.718], [-19.731, -1.874, 19.718], [-16.767, 4.971, 19.718], [-18.387, 3.17, 19.718], [-20.006, 1.368, 19.718], [-21.626, -0.433, 19.718], [-20.281, 4.611, 19.718], [-21.901, 2.809, 19.718], [-23.52, 1.008, 19.718]]}, "structure_relaxed_by_DFT": {"cell_angstrom": [[-7.578, 5.765, 0.0], [-8.373, -5.765, 0.0], [0.0, 0.0, 25.218]], "elements": ["O", "O", "O", "O", "O", "O", "In", "In", "In", "In", "In", "In", "In", "In", "O", "O", "O", "O", "O", "O", "O", "O", "O", "O", "O", "O", "In", "In", "In", "In", "In", "In", "In", "In", "O", "O", "O", "O", "O", "O", "O", "O", "O", "O", "O", "O", "In", "In", "In", "In", "In", "In", "In", "In", "O", "O", "O", "O", "O", "O", "Ni", "Ni", "Ni", "Ni", "Ni", "Ni", "Ni", "Ni", "Ni", "Ni", "Ni", "Ni", "Ni", "Ni", "Ni", "Ni", "Ni", "Ni", "Ni", "Ni", "Ni", "Ni", "Ni", "Ni", "Ni", "Ni", "Ni", "Ni", "Ni", "Ni", "Ni", "Ni", "Ni", "Ni", "Ni", "Ni", "Ni", "Ni", "Ni", "Ni", "Ni", "Ni", "Ni", "Ni", "Ni", "Ni", "Ni", "Ni", "Ni", "Ni", "Ni", "Ni", "Ni", "Ni", "Ni", "Ni", "Ni", "Ni", "Ni", "Ni", "Ni", "Ni", "Ni", "Ni"], "positions_angstrom": [[-3.057, -0.058, 5.5], [-11.032, -0.058, 5.5], [-4.689, 2.638, 5.596], [-5.086, -3.127, 5.596], [-7.332, 3.884, 5.654], [-7.729, -1.881, 5.654], [-2.963, 1.767, 6.477], [-10.938, 1.767, 6.477], [-9.262, -0.846, 6.415], [-1.286, -0.846, 6.415], [-12.759, -1.184, 6.22], [-4.784, -1.184, 6.22], [-6.691, 2.103, 6.447], [-7.089, -3.662, 6.447], [-11.034, -2.055, 7.247], [-3.059, -2.055, 7.247], [-9.149, -4.437, 6.888], [-8.752, 1.328, 6.888], [-5.852, 0.238, 7.271], [-13.828, 0.238, 7.271], [-5.773, 2.942, 8.182], [-6.17, -2.822, 8.182], [-8.871, -0.872, 8.562], [-8.474, 4.892, 8.562], [-3.111, 0.86, 8.458], [-11.086, 0.86, 8.458], [-6.526, 4.527, 9.194], [-6.923, -1.238, 9.194], [-5.04, 1.238, 9.194], [-13.016, 1.238, 9.194], [-9.425, -4.527, 9.194], [-9.028, 1.238, 9.194], [-10.911, -1.238, 9.194], [-2.935, -1.238, 9.194], [-7.09, 0.833, 10.003], [-7.502, -4.898, 10.039], [-12.854, -0.804, 9.896], [-4.871, -0.835, 10.007], [-10.133, -2.891, 10.431], [-9.769, 2.858, 10.372], [-2.036, -0.03, 10.879], [-10.044, -0.013, 10.85], [-4.682, 2.204, 10.994], [-12.662, 2.09, 11.162], [-6.905, 3.697, 11.148], [-7.296, -1.975, 11.199], [-2.875, 1.588, 11.913], [-10.775, 1.57, 11.998], [-9.145, -1.4, 12.116], [-8.772, 4.15, 12.005], [-13.251, -1.589, 11.783], [-5.207, -1.555, 12.014], [-6.63, 1.584, 11.938], [-14.712, 1.728, 11.968], [-11.566, -2.143, 12.882], [-10.783, 3.616, 12.944], [-9.352, -4.116, 13.124], [-8.6, 1.871, 12.76], [-4.626, 0.4, 12.863], [-13.905, -0.034, 12.969], [-12.709, 0.527, 14.379], [-14.633, 1.913, 14.58], [-16.382, 0.152, 14.332], [-17.944, -1.629, 14.465], [-19.609, -3.437, 14.434], [-16.53, 3.225, 14.377], [-18.278, 1.523, 14.568], [-19.84, -0.271, 14.48], [-21.534, -2.084, 14.539], [-18.4, 4.778, 14.296], [-20.15, 3.001, 14.446], [-21.74, 1.169, 14.326], [-23.39, -0.672, 14.405], [-14.494, -1.28, 14.388], [-23.607, 2.681, 14.328], [-25.272, 0.806, 14.262], [-11.031, 0.635, 16.147], [-12.928, 2.062, 16.249], [-14.574, 0.266, 16.224], [-16.213, -1.497, 16.162], [-17.805, -3.331, 16.177], [-14.865, 3.531, 16.248], [-16.458, 1.709, 16.236], [-18.109, -0.085, 16.265], [-19.728, -1.872, 16.237], [-16.739, 4.97, 16.136], [-18.351, 3.2, 16.215], [-19.992, 1.38, 16.212], [-21.637, -0.422, 16.198], [-20.249, 4.627, 16.186], [-21.889, 2.819, 16.146], [-23.493, 1.014, 16.132], [-12.822, 0.465, 18.003], [-14.716, 1.906, 18.003], [-16.336, 0.105, 18.003], [-17.955, -1.696, 18.003], [-19.575, -3.498, 18.003], [-16.611, 3.348, 18.003], [-18.23, 1.546, 18.003], [-19.85, -0.255, 18.003], [-21.469, -2.057, 18.003], [-18.505, 4.789, 18.003], [-20.125, 2.987, 18.003], [-21.744, 1.186, 18.003], [-23.364, -0.616, 18.003], [-14.441, -1.336, 18.003], [-23.639, 2.627, 18.003], [-25.258, 0.826, 18.003], [-11.064, 0.646, 19.736], [-12.959, 2.087, 19.736], [-14.579, 0.285, 19.736], [-16.198, -1.516, 19.736], [-17.818, -3.318, 19.736], [-14.854, 3.528, 19.736], [-16.473, 1.726, 19.736], [-18.093, -0.075, 19.736], [-19.712, -1.876, 19.736], [-16.748, 4.969, 19.736], [-18.368, 3.168, 19.736], [-19.987, 1.366, 19.736], [-21.607, -0.435, 19.736], [-20.262, 4.609, 19.736], [-21.882, 2.807, 19.736], [-23.501, 1.006, 19.736]]}, "notes_on_the_results": {"known_limit": "The size of a negative barrier is unsure. Such a value says only that this method finds no barrier, with r²SCAN+rVV10's Fermi level above even HSE06's bulk conduction edge. Electrons can then enter the ceramic and bend its bands over 1 to 3 nm, so the value depends on the depth at which it's read, which here is the middle of a thin slab. On TiO₂ and titanates, and less so on NaTaO₃ and WO₃, a negative value may come more from the line-up than from bending, as it depends on which atoms place the edge. Which atoms place the edge correctly wasn't established.", "warnings": ["The ceramic's top, from which the height is taken, is at its highest O, and 0.23 Å above the bare face's. Of the atoms in its outer 1 Å, 2 of 6 O have risen by 0.15 to 0.39 Å, 2 of 8 In have risen by 0.10 to 0.18 Å and 3 of 8 In have sunk by 0.13 to 0.26 Å. The rest have kept their heights within 0.1 Å."]}, "run_times": ["search of a film's placings with PET-MAD (124 atoms): 230 s on 16 vCPUs (AMD EPYC).", "r²SCAN+rVV10 relaxation of a slab (124 atoms): 493 s on 60 vCPUs (AMD EPYC).", "r²SCAN+rVV10 relaxation of a slab, 4 runs (60 to 64 atoms): 59 to 857 s each on 16 vCPUs (AMD EPYC, Intel Xeon).", "r²SCAN+rVV10 levels of a slab (124 atoms): 172 s on 60 vCPUs (Intel Xeon)."]}